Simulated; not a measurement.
{"formula": "Tl2WF7", "space_group": "Cc", "property": "magnetic ordering temperature, exchange couplings and magnons", "method": {"name": "r²SCAN+U (U = 3 eV on W) fit to collinear orders' energies, with a classical Monte Carlo", "program": "The DFT code and UppASD 6.0.2", "known_error": "On oxides and fluorides with a U it was mostly too low, and came within a quarter of the measured ordering temperature for 7 of 9 in our first test but only 1 of 11 in a second, where it gave 0.1 to 2 times the measured one, and it was far too high for a ferromagnetic iodide."}, "notes": ["These values belong to the calculated collinear order, which may well not be the real one, and another order would have others.", "The couplings are from the energies of collinear orders, with the relaxed crystal held. 15 runs were made, in cells of up to 40 atoms. The k-meshes have 16 to 36 points.", "The Curie–Weiss temperature is much rougher than an ordering temperature, and can have the wrong sign where couplings compete.", "A coupling's neighbours are the number of such pairs that an atom of its first site has, on average.", "With the same couplings, quantum spins S would have mean-field and Curie–Weiss temperatures (S + 1)/S times as large as these classical ones.", "With a U the couplings and magnons may still be too strong. Classical spins order too low, which can hide that in the temperature.", "The values leave out spin–orbit coupling.", "The remaining notes are on the crystal's structure and ground state.", "The gap in r²SCAN+U may be too narrow, but a U on Mo or W can also open a gap in a crystal that is really a metal.", "The magnetic orders were compared without spin–orbit coupling, which is strong on W, and can change which is lowest.", "r²SCAN+U can choose the wrong magnetic order, or give one to a crystal that really has none.", "A U can give moments to a compound with one d electron that really has none, as it does the metal SrVO₃, and VO₂, whose ions really pair.", "With a U, an order of the d orbitals can distort a crystal far more than it really does."], "caution": "The crystal's structure or ground state is in some doubt; see the notes after the results.", "structure": {"cell": {"a": 14.062, "b": 6.815, "c": 9.416, "beta": 131.91}, "sites": [["Tl", "4a", 0, 0.0311, 0], ["Tl", "4a", 0.1562, 0.4511, 0.816], ["W", "4a", 0.332, 0.0665, 0.6445], ["F", "4a", 0.1788, 0.1391, 0.3858], ["F", "4a", 0.2142, 0.1515, 0.0714], ["F", "4a", 0.247, 0.1458, 0.7337], ["F", "4a", 0.3452, 0.3558, 0.6453], ["F", "4a", 0.4091, 0.1116, 0.5358], ["F", "4a", 0.4265, 0.1799, 0.2099], ["F", "4a", 0.4993, 0.1118, 0.8966]], "relaxed_in": "r²SCAN+U (U = 3 eV on W)", "starting_structure": "a calculated one from the Alexandria database"}, "values": {"curie_temperature_K": 0.58, "mean_field_temperature_K": 0.77, "curie_weiss_temperature_K": 0.77, "model_keeps_the_order": true, "magnon_bandwidth_meV": 0.6, "spin_wave_stiffness_meV_Å2": 2.3, "exchange_stiffness_pJ_per_m": 0.01, "mean_spins_with_what_they_induce_μB": {"W": 1.0}, "chief_couplings": [{"pair": "W–W", "distance_Å": 5.8, "neighbours": 2, "J_meV": 0.03}, {"pair": "W–W", "distance_Å": 6.78, "neighbours": 2, "J_meV": 0.03}, {"pair": "W–W", "distance_Å": 6.82, "neighbours": 2, "J_meV": 0.02}, {"pair": "W–W", "distance_Å": 7.56, "neighbours": 2, "J_meV": 0.01}, {"pair": "W–W", "distance_Å": 7.81, "neighbours": 2, "J_meV": 0.01}]}, "ground_state": {"method": "r²SCAN+U", "program": "dft", "energy_above_hull_meV_per_atom": 0, "magnetic_order": "ferromagnetic", "kind_of_order_is_decided_in_this_method": false}, "notes_on_the_results": {"notes": ["They are fitted to E = −Σ J e·e over pairs of unit vectors, so a positive J favours parallel spins. There are 7 couplings, out to 7.8 Å, which take in those of longer bonds. Of the couplings, 2 are too small to tell from none, and taken as none. The fit has no separate term for 2 bonds within that reach, the shortest at 7.83 Å, so their couplings are either missing or taken in by others. The fit misses the energies by 0.01 meV per spin, where those energies span 0.15 meV per spin.", "All of one atom's couplings add up to: W +0.20 meV.", "In the model this order is stable against every small turn, so no spiral, canting or other order lies lower.", "The magnons are from linear spin-wave theory without anisotropy. Their stiffness is the geometric mean of three principal values that run from 0.78 to 4.1 meV Å².", "The remaining notes are on the crystal's structure and ground state.", "The crystal's relaxation began in space group C2/c with 20 atoms in the primitive cell, and didn't keep that symmetry.", "Started from a learned potential's guess instead, DFT relaxes the crystal into another form, with space group C2/c and 16.78 Å³ per atom, which is 5 meV per atom lower.", "The magnetic order is undecided, since the lowest states are too close to rank with confidence."]}, "run_times": {"this_property": ["r²SCAN+U single point, 14 runs (spin-polarised): from 20 s (40 atoms, 18 k-points) to 48 s (40 atoms, 16 k-points) on 16 vCPUs, summing to 7.8 min.", "r²SCAN+U single point (20 atoms, 36 k-points, spin-polarised): 54 s on 4 vCPUs (Intel Xeon).", "UppASD, classical Heisenberg Monte Carlo temperature scan with the model's ground state and spin waves (2 spins and 10 couplings per cell, supercells of some thousands of spins): 25 s on 16 vCPUs (AMD EPYC).", "Together these used 2.2 vCPU-hours."]}}